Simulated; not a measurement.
{"title": "Selective deposition: MoCl₅ [molybdenum pentachloride] on a layer of the inhibitor BuPO₃H₂ [butylphosphonic acid] on methylated amorphous SiO₂ (a model of SiOCH), with 2.8 Si–CH₃ and 1.4 OH per nm²", "layer": {"each_molecule_binds_by": "BuPO₃H₂ + OH* → PC₄H₁₀O₃* + H₂O", "molecules_in_the_full_cell": 1, "molecules_per_nm2": 0.7, "note": "The layer is taken as given here, whether or not it would form and last at a process's temperature."}, "notation": "A star marks what is bound to the surface, and an inhibitor's group is written as its formula in square brackets.", "series": [{"series": "Selective deposition: MoCl₅ [molybdenum pentachloride] on a layer of BuPO₃H₂ [butylphosphonic acid] on each surface", "what_changes": "the surface"}, {"series": "Selective deposition: each precursor on a layer of BuPO₃H₂ [butylphosphonic acid] on methylated amorphous SiO₂ (a model of SiOCH), with 2.8 Si–CH₃ and 1.4 OH per nm²", "what_changes": "the precursor"}, {"series": "Selective deposition: MoCl₅ [molybdenum pentachloride] on a layer of each inhibitor on methylated amorphous SiO₂ (a model of SiOCH), with 2.8 Si–CH₃ and 1.4 OH per nm²", "what_changes": "the inhibitor"}], "method": {"slab": "The slab was cut from a glass that the learned potential PET-MAD-S 1.6 quenched from the melt, and that r²SCAN+rVV10 relaxed to zero stress. Its lower part is held, and the cut bonds there are capped with H or OH. That potential chose which silanols to condense, and CH₃ then took the place of four of the six OH that were left. One OH lies in the open, and the other is sheltered, on a Si that also bears a CH₃. r²SCAN+rVV10 relaxed that, and found none of a learned potential's annealed forms lower. Learned potentials proposed the layer's packing. For this record DFT relaxed all but the 34 held atoms of the slab's 125 (Si₂₉PC₈H₂₉O₅₈), in a periodic cell of 12.05 by 12.04 Å at 91° (1.45 nm²) that is 27.5 Å high.", "dft": "Plane-wave PAW DFT, with a cutoff of 540 eV (around which the plane waves fade out), the Γ point alone, Gaussian smearing of 0.01 eV and a dipole correction. Each gas is one molecule in a box, at the same cutoff. Structures were converged on r²SCAN+rVV10's own forces, to 0.05 eV/Å, or at worst 0.1, unless a doubt says otherwise, by our optimiser, in which a learned potential only chooses the next point. Each energy is then a single point with a search for lower electronic states, magnetic ones included. The values in HSE06-D3(BJ), optB88-vdW and rev-vdW-DF2 are such single points on r²SCAN+rVV10's structures, and not those methods' own minima or saddles.", "search": "The structures were proposed by the potential PET-MAD (PET-MAD-S 1.6, learned from r²SCAN without spin), with D3(BJ) added. For binding, the whole precursor was dropped on the layer from up to 32 starts, and the lowest were briefly annealed with the layer. A reaction's own start counts as bound too, unless the potential's way in to it has a hump that would hinder it. A lower start behind such a hump is noted, or listed as a reaction if it binds by over 1.8 eV. Each search's energies count from the lowest, in DFT, of a few forms of the layer alone, among them any lower one that it had itself made. These reactions were searched, unless a note says otherwise: the sort that is fastest on the clean face and up to two others, at the roomiest places that the layer leaves, and the likeliest of a few sorts of attack on the inhibitor. For each, the precursor was lowered into the layer from up to 32 starts, held with its bonds half made, and annealed. The lowest structures were climbed to saddles, or scanned along those bonds. Where the top was low, the precursor was also drawn back out by stages, to look for a higher point on its way in. DFT then converged the best path's top and its products, but didn't follow the path between them. A saddle has a negative curvature in DFT along the reacting bonds, and may have soft unstable motions besides. Where none was reached, the top is a structure that springs held, without the springs' energy, which can lie above or below the true saddle. Where the way in has a top too, the values are for the one whose free energy at 500 K is estimated to be higher, and each rate takes whichever is higher by its own method and temperature. A second learned potential also annealed some of the best structures, and its structure is used where DFT found that clearly lower. A lower pose or path, or another reaction altogether, may exist.", "states": "All of these are r²SCAN+rVV10's, unless a key names another method. An atom's number is its place in the cell, and a bonded neighbour is any atom within about 1.3 times the sum of the covalent radii, which at a saddle can be a mere contact. Energies count from the surface before the step, with any arriving gas far away. Atoms' moments are Hirshfeld's. A slab's gap and edges are those of the whole thin slab at its k-points, surface states and underside included, so they aren't the material's own. The dipole is the whole cell's, and is positive where its positive end is on top. The room above a site is the mean distance to the inhibitors' nearest heavy atom from points 1.5, 3 and 4.5 Å above it, each counted up to 6 Å. Positions are those of the precursor and the atoms that hold it, with the vacuum along +z.", "rates": "Rates are by transition-state theory, from each named method's energies on r²SCAN+rVV10's structures, with a value for each temperature. The spread is the range of the methods' logarithms. rev-vdW-DF2 and optB88-vdW are close kin, so their agreement shows little. Gases are ideal, with their translation, rigid rotation, symmetry number and spin. Calculated vibrations are r²SCAN+rVV10's harmonic ones, of the whole molecule and of the surface's light atoms that it engages. A small imaginary one counts as real, and any under 50 cm⁻¹ is raised to that. Vibrations from the clean face are r²SCAN+rVV10's harmonic ones for the same sort of state without the inhibitor, so they leave out any entropy that crowding takes. Estimated vibrations come from a rule of ours, which turns a gas's rigid motions into soft vibrations and is fitted to calculated ones, so their prefactors are only typical ones. On 919 calculated states, most of them outside that fit, it misses the free energy's thermal part by 12% on average (about 13-fold in a rate at 280 °C), and by far more with bulky ligands, so it's shifted to match a like calculated state where there is one. Every site is taken to cover 0.2 nm², to match the calculated one, to ignore its neighbours and to trap each molecule that strikes it while it's empty. Desorption follows from that by detailed balance. “At once” marks a constant over kT/h, about 10¹³ s⁻¹, where this theory fails and no spread is given. A reaction's rate is how fast an unreacted site is converted for good, if that were its only reaction. A product can fall back until its by-product leaves, or until a further step uses it up, which is assumed to take a second. Only the time that a site spends unreacted is counted, so a rate can exceed that step's. The rate includes the wait for a molecule, so it can't exceed the collisions, and methods that all reach that limit may still differ on the barrier. Tunnelling, other conformers and a weakly bound molecule's free gliding are left out, so the spread isn't the whole error. These are single steps on an ideal face, and not rates of growth."}, "known_errors": ["This method's transition states missed our check against measurements: r²SCAN+rVV10 put 18 of 19, mostly of small molecules on silicon and metals, lower against the gas than experiments do, and was off by 0.38 eV on average (76% of their mean size, or 3.7 decades in a rate at 250 °C), and rev-vdW-DF2 by 0.30 eV (59%). A second check judged r²SCAN+rVV10's mean errors by pass marks that we fixed beforehand. Its measurements are mostly of small molecules, and its desorptions mostly of weakly bound ones, near 200 K. The 55 free-energy barriers to desorption from metals were 22% off, mostly too high, which passes, but is no better than guessing one value for all (rev-vdW-DF2 was 30% off, mostly too low, and misses). Without Au and Ag r²SCAN+rVV10's error is 32%, which would miss. The 31 on bare oxides and graphite were 18% off, which passes (rev-vdW-DF2 was 29% off, and misses). The 20 prefactors of desorption were 1.5 decades off, mostly too high, which only just passes, but is no better than guessing one value for all. The 16 free-energy barriers to a first reaction on metals were 26% off, mostly too low, which misses (rev-vdW-DF2 was 26% off, mostly too low, and misses). The 14 free-energy barriers to a layer's decomposition on metals were 51% off, mostly too high, which misses, and is no better than guessing one value for all (rev-vdW-DF2 was 50% off, and misses). The worst was four times too high, in a perfect layer that left its fragments no free site, and 3 more layers gave no value. The 10 chances that a precursor reacts at a collision were 4.2 decades off, too high in 8, which misses, and is no better than guessing one value for all (rev-vdW-DF2 was 4.0 decades off, too high in 8, and misses). About half of those references are our estimates from the dose that saturates a face, whereas the calculation is for its best site. The 12 chances that H₂ or CH₄ reacts at a collision with a metal were 1.6 decades off, too high in 12, which passes (rev-vdW-DF2 was 1.0 decades off, too high in 10, and passes). The 43 full layers' densities were 27% off, which misses. On metals the outcome was right for 42 of 43 molecules that react on heating, and 18 of 27 that leave whole, which misses. Another 5 of its slowest cases hadn't ended. No rate was checked for a precursor of Mo, Ru or Hf, on a native oxide, or for any precursor on a layer.", "The layer is one packing in a small periodic cell, on an ideal slab, and a missing molecule repeats in every cell. A real layer has a range of gaps, and boundaries and dirt, and can spread aside to make room. A co-reactant can also change it, as by hydrolysing a silane's remaining ligands. So these numbers don't say whether a real film grows. No barrier in a layer has been checked against a measurement.", "Forty cases on layers were searched again, from another seed and with twice the effort. In r²SCAN+rVV10, 76 bound states moved by 0.06 eV on average (5% of the binding), and three were lower by 0.2 to 0.9 eV. 126 reactions' tops moved by 0.15 eV (13% of their mean distance from the gas's level): 12 were lower by 0.2 to 1.3 eV, and 14 higher by 0.2 to 1.0. So the fastest rate at 250 °C moved over a hundredfold on 17 of 75 faces. Both searches share their potentials and their rules for sites, and can miss the same path.", "Outside the rates, energies are electronic ones, extrapolated to no smearing, with no zero-point, thermal or entropy terms and no spin–orbit coupling. They hold for this slab and coverage, and the slab's size wasn't varied for this case.", "These are calculated steps on ideal slabs, and no forecast of whether or where a film grows, even where the methods agree. A rule that we built on such steps called 22 of 50 published cases of selective deposition rightly (44%), where always saying “no selectivity” gets 25.", "The SiOCH slab may not be in its lowest form. "], "doubts": ["This is one patch of 1.5 nm² of one glass, whose sites differ from each other and from other patches'. It has strained small rings, and hollows about 5 Å deep. Its methyls are all on top, where a real low-k film also has them inside, and often pores."], "on_the_full_layer": {"the_layer_alone": {"room_above_the_roomiest_site_Å": 5.7, "gap_eV": {"r²SCAN+rVV10": 5.95, "HSE06-D3(BJ)": 6.91}, "band_edges_from_the_vacuum_eV": {"r²SCAN+rVV10": {"highest_filled": -7.03, "lowest_empty": -1.08}, "HSE06-D3(BJ)": {"highest_filled": -7.78, "lowest_empty": -0.87}}, "dipole_e_Å": 0.14}, "binding": {"value": {"quantity": "adsorption energy of the whole precursor, which is negative where it binds", "eV": {"r²SCAN+rVV10": -1.42, "HSE06-D3(BJ)": -1.51, "optB88-vdW": -1.44, "rev-vdW-DF2": -1.3}, "agreement": "The slab's 4 methods with dispersion agree on the sign, and span 0.21 eV, or 15% of r²SCAN+rVV10's value."}, "held_by": "bonding of its Mo to an inhibitor's O and hydrogen bonding of its Cl to an inhibitor's H", "shortest_distances_Å": {"its Cl to an inhibitor's H": 2.16, "its Mo to an inhibitor's O": 2.08}, "height_of_its_Mo_above_the_undisturbed_layer's_highest_heavy_atom_Å": 1.6, "bader_charge_of_the_bound_molecule_e": -0.14}, "reactions": [{"sort": "exchange of its Cl with the face's O–H", "equation": "O–H* + MoCl₅ → O–MoCl₄* + HCl"}, {"sort": "an attack at the inhibitor's own O–H, with the precursor bonding to that group's free O", "equation": "[C₄H₉O₃P]H* + MoCl₅ → [C₄H₉O₃P]MoCl₄* + HCl", "outcome": "DFT converged a saddle, which in the learned potential leads from the whole precursor to the products. On the way in between the inhibitors, the potential found no hump that lay above both its own top of the reaction and a level 1.1 eV under the gas.", "doubts": ["Some of these results are doubtful; see the notes after them."], "values": [{"quantity": "energy of the saddle, from the layer and the gas apart", "eV": {"r²SCAN+rVV10": -0.5, "HSE06-D3(BJ)": -0.66, "optB88-vdW": -0.62, "rev-vdW-DF2": -0.48}, "agreement": "The slab's 4 methods with dispersion agree on the sign, and span 0.18 eV, or 36% of r²SCAN+rVV10's value."}, {"quantity": "barrier, from the bound precursor to the saddle", "eV": {"r²SCAN+rVV10": 0.93, "HSE06-D3(BJ)": 0.86, "optB88-vdW": 0.82, "rev-vdW-DF2": 0.83}, "agreement": "The slab's 4 methods with dispersion span 0.11 eV, or 12% of r²SCAN+rVV10's value."}, {"quantity": "reaction energy with all the products on the surface, from the layer and the gas apart", "eV": {"r²SCAN+rVV10": -0.53, "HSE06-D3(BJ)": -0.72, "optB88-vdW": -0.69, "rev-vdW-DF2": -0.52}, "agreement": "The slab's 4 methods with dispersion agree on the sign, and span 0.20 eV, or 38% of r²SCAN+rVV10's value."}, {"quantity": "reaction energy with its last product in the gas, from the layer and the gas apart", "eV": {"r²SCAN+rVV10": 0.02, "HSE06-D3(BJ)": -0.14, "optB88-vdW": -0.13, "rev-vdW-DF2": -0.01}, "agreement": "The slab's 4 methods with dispersion lie on both sides of zero, and span 0.16 eV."}], "states": [{"state": "the reaction's top", "energy_eV": -0.5, "lengths_Å": {"H125–Cl127": 1.39, "Mo126–O114": 1.98, "O115–H125": 1.42, "Mo126–Cl127": 3.82}, "height_of_its_Mo_above_the_undisturbed_layer's_highest_heavy_atom_Å": 1.2, "bonded_neighbours_Å": {"O114": "P112 1.56, Mo126 1.98", "O115": "P112 1.49", "H125": "Cl127 1.39", "Mo126": "O114 1.98, Cl128 2.21, Cl131 2.23, Cl129 2.24, Cl130 2.29", "Cl127": "H125 1.39"}, "bader_charges_e": {"O114": -1.39, "O115": -1.5, "H125": 0.49, "Mo126": 2.18, "Cl127": -0.56}, "moments_muB": {"cell": 1.0, "Mo126": 0.8}, "gap_eV": {"r²SCAN+rVV10": 0.64, "HSE06-D3(BJ)": 1.87}, "dipole_e_Å": -0.49}, {"state": "the products on the surface", "energy_eV": -0.53, "lengths_Å": {"H125–Cl127": 1.34, "Mo126–O114": 1.96, "O115–H125": 1.57, "Mo126–Cl127": 4.72}, "height_of_its_Mo_above_the_undisturbed_layer's_highest_heavy_atom_Å": 0.9, "bonded_neighbours_Å": {"O114": "P112 1.57, Mo126 1.96", "O115": "P112 1.48", "H125": "Cl127 1.34", "Mo126": "O114 1.96, Cl128 2.22, Cl129 2.22, Cl131 2.23, Cl130 2.30", "Cl127": "H125 1.34"}, "bader_charges_e": {"O114": -1.37, "O115": -1.52, "H125": 0.45, "Mo126": 2.19, "Cl127": -0.49}, "moments_muB": {"cell": 1.0, "Mo126": 0.8}, "gap_eV": {"r²SCAN+rVV10": 0.61, "HSE06-D3(BJ)": 1.83}, "dipole_e_Å": -0.45}, {"state": "the surface without what leaves", "energy_eV": 0.02, "lengths_Å": {"Mo126–O114": 1.94}, "height_of_its_Mo_above_the_undisturbed_layer's_highest_heavy_atom_Å": 0.9, "bonded_neighbours_Å": {"O114": "P112 1.59, Mo126 1.94", "O115": "P112 1.47", "Mo126": "O114 1.94, Cl128 2.23, Cl129 2.23, Cl131 2.24, Cl130 2.32"}, "bader_charges_e": {"O114": -1.34, "O115": -1.52, "Mo126": 2.19}, "moments_muB": {"cell": 1.0, "Mo126": 0.8}, "gap_eV": {"r²SCAN+rVV10": 0.63, "HSE06-D3(BJ)": 1.85}, "dipole_e_Å": -0.35}], "positions_Å": {"the reaction's top": "P112 11.08 0.77 17.35; O114 11.58 -0.68 17.64; O115 9.69 1.06 17.82; H125 8.69 0.16 18.26; Mo126 11.20 -2.26 18.77; Cl127 7.70 -0.71 18.71; Cl128 9.84 -3.07 17.22; Cl129 10.90 -0.86 20.49; Cl130 10.85 -4.06 20.14; Cl131 13.32 -2.84 18.46"}, "notes_on_the_results": {"doubts": ["Its product's acid group has another O that could also bond to the Mo. That chelate wasn't searched for, and may be lower."]}}], "rates": {"celsius": [250, 400, 550], "gas_pressure_Pa": 10, "log10_collisions_with_a_site_per_second": [4.1, 4.1, 4.0], "the_whole_molecule": {"vibrations": "estimated", "entropy_of_adsorption_J_per_mol_K_at_400_C_and_1_bar": -190, "desorption": {"log10_prefactor_per_second_at_400_C": 17.8, "arrhenius_activation_energy_eV_at_400_C": {"r²SCAN+rVV10": 1.4, "rev-vdW-DF2": 1.28, "optB88-vdW": 1.42, "HSE06-D3(BJ)": 1.49}, "log10_rate_constant_per_second": {"r²SCAN+rVV10": [4.2, 7.3, 9.2], "rev-vdW-DF2": [5.4, 8.2, 9.9], "optB88-vdW": [4.1, 7.1, 9.1], "HSE06-D3(BJ)": [3.4, 6.6, 8.6], "spread": [2.0, 1.6, 1.3]}}, "log10_share_of_sites_taken_if_it_did_not_react": {"r²SCAN+rVV10": [-0.4, -3.2, -5.1], "rev-vdW-DF2": [-1.3, -4.1, -5.9], "optB88-vdW": [-0.3, -3.1, -5.0], "HSE06-D3(BJ)": [-0.1, -2.5, -4.6], "spread": [1.2, 1.6, 1.3]}}, "reactions": [{"equation": "O–H* + MoCl₅ → O–MoCl₄* + HCl"}, {"equation": "[C₄H₉O₃P]H* + MoCl₅ → [C₄H₉O₃P]MoCl₄* + HCl, where the inhibitor's group is in square brackets", "vibrations": "calculated and estimated", "over_its_transition_state_from_the_bound_molecule": {"log10_prefactor_per_second_at_400_C": 13.2, "arrhenius_activation_energy_eV_at_400_C": {"r²SCAN+rVV10": 0.93, "rev-vdW-DF2": 0.83, "optB88-vdW": 0.83, "HSE06-D3(BJ)": 0.86}, "log10_rate_constant_per_second": {"r²SCAN+rVV10": [4.2, 6.2, 7.5], "rev-vdW-DF2": [5.2, 7.0, 8.1], "optB88-vdW": [5.3, 7.0, 8.2], "HSE06-D3(BJ)": [4.9, 6.7, 7.9], "spread": [1.1, 0.8, 0.7]}}, "log10_reverse_rate_constant_per_second": {"r²SCAN+rVV10": [11.2, 11.2, 11.2], "rev-vdW-DF2": [11.1, 11.1, 11.1], "optB88-vdW": [10.9, 11.0, 11.0], "HSE06-D3(BJ)": [10.9, 11.0, 11.0], "spread": [0.3, 0.2, 0.2]}, "desorption_of_its_by_product": {"log10_prefactor_per_second_at_400_C": 13.8, "arrhenius_activation_energy_eV_at_400_C": {"r²SCAN+rVV10": 0.44, "rev-vdW-DF2": 0.39, "optB88-vdW": 0.45, "HSE06-D3(BJ)": 0.47}, "log10_rate_constant_per_second": {"r²SCAN+rVV10": [9.5, 10.5, 11.1], "rev-vdW-DF2": [10.0, 10.8, 11.4], "optB88-vdW": [9.4, 10.4, 11.0], "HSE06-D3(BJ)": [9.2, 10.2, 10.9], "spread": [0.8, 0.6, 0.5]}}, "log10_chance_that_a_colliding_molecule_reacts_before_it_leaves": {"r²SCAN+rVV10": [-1.8, -1.9, -2.0], "rev-vdW-DF2": [-1.4, -1.7, -2.0], "optB88-vdW": [-0.5, -0.8, -1.2], "HSE06-D3(BJ)": [-0.4, -0.7, -1.1], "spread": [1.4, 1.2, 0.9]}, "log10_rate_per_site_per_second_if_it_were_the_only_reaction": {"r²SCAN+rVV10": [2.1, 2.2, 2.0], "rev-vdW-DF2": [2.7, 2.4, 2.0], "optB88-vdW": [3.4, 3.3, 2.8], "HSE06-D3(BJ)": [3.1, 3.4, 3.0], "spread": [1.3, 1.2, 1.0]}}]}}, "run_times": ["annealing of the layer with the learned potential PET-MAD and D3(BJ) (125 atoms): 467 s on 16 vCPUs (AMD EPYC).", "search for the precursor's poses on the layer with the learned potential PET-MAD and D3(BJ) (131 atoms): 615 s on 16 vCPUs (AMD EPYC).", "search for the precursor's reaction in the layer with the learned potential PET-MAD and D3(BJ), 2 runs (131 atoms): 2,114 to 2,244 s each on 16 vCPUs (AMD EPYC).", "r²SCAN+rVV10 relaxation of a molecule in the DFT code, with the learned potential PET-MAD choosing the steps, 2 runs (2 to 6 atoms): 15 to 104 s each on 8 vCPUs (AMD EPYC).", "r²SCAN+rVV10 single point of a molecule in the DFT code, with a search for lower electronic states, 2 runs (2 to 6 atoms): 16 to 59 s each on 8 vCPUs (AMD EPYC).", "r²SCAN+rVV10 relaxation, with the learned potential PET-MAD choosing the steps, 9 runs (125 to 131 atoms): 25 to 461 s each on 16 vCPUs (AMD EPYC, Intel Xeon).", "anneals by molecular dynamics, and relaxations with a learned potential, and not DFT, 3 runs (131 atoms): 132 to 176 s each on one shared H100.", "r²SCAN+rVV10 single point, with a search for lower electronic states, 8 runs (125 to 131 atoms): 64 to 257 s each on 16 vCPUs (AMD EPYC).", "r²SCAN+rVV10 search for a saddle in the DFT code, with the learned potential PET-MAD choosing the steps, 4 runs (131 atoms): 234 to 1,131 s each on 16 vCPUs (AMD EPYC, Intel Xeon).", "rev-vdW-DF2 single point, with a search for lower electronic states (125 atoms): 55 s on 16 vCPUs (AMD EPYC).", "optB88-vdW single point, with a search for lower electronic states (125 atoms): 50 s on 16 vCPUs (AMD EPYC).", "HSE06-D3(BJ) single point, with a search for lower electronic states (125 atoms): 15 s on one H100.", "rev-vdW-DF2 single point of a molecule in the DFT code, with a search for lower electronic states, 2 runs (2 to 6 atoms): 15 to 35 s each on 8 vCPUs (AMD EPYC).", "optB88-vdW single point of a molecule in the DFT code, with a search for lower electronic states, 2 runs (2 to 6 atoms): 11 to 36 s each on 8 vCPUs (AMD EPYC).", "HSE06-D3(BJ) single point of a molecule in the DFT code, with a search for lower electronic states (6 atoms): 16 s on one H200.", "HSE06-D3(BJ) single point of a molecule in the DFT code, with a search for lower electronic states (2 atoms): 14 s on 8 vCPUs (AMD EPYC).", "rev-vdW-DF2 single points on 7 structures in the DFT code, with a search for lower electronic states (131 atoms): 872 s on 16 vCPUs (AMD EPYC).", "optB88-vdW single points on 7 structures in the DFT code, with a search for lower electronic states (131 atoms): 849 s on 16 vCPUs (AMD EPYC).", "HSE06-D3(BJ) single points on 7 structures in the DFT code, with a search for lower electronic states (131 atoms): 142 s on one H200.", "r²SCAN+rVV10 force constants by finite differences in the DFT code, 2 runs (125 to 131 atoms): 244 to 1,185 s each on 16 vCPUs (AMD EPYC).", "r²SCAN+rVV10 force constants by finite differences in the DFT code (6 atoms): 446 s on 8 vCPUs (AMD EPYC)."]}